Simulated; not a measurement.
{"series": "Al0.67Sc0.33N with 2 X on cation sites, in a cell of 48 formula units, stress-free", "what_changes": "the element X", "about": "These values are gathered from the members' own records, and the series may have further members that aren't given here. A pair of members is compared in the methods that have both. The methods disagree on it if two put it in opposite orders, each by more than any stated margin, and it's otherwise too close to tell if one is within that margin. Signs are counted likewise. A percentage is null where the mean size is within the margin. Agreement between methods doesn't show that they're right.", "quantities": [{"quantity": "the rock salt phase's energy over the wurtzite phase's, in meV per formula unit", "methods_and_checks": ["DFT, from structures that the learned potential PET-MAD proposed. Each semilocal functional has its own relaxations, and any other method is a single point on those of r²SCAN+rVV10. Rock salt's cations are always quasi-random. The nearest checks against measurements follow, for r²SCAN+rVV10. The dopant's share past which rock salt is lower than wurtzite, against where it first appears in films: 33% off on 4 values (mark 25%). This missed our marks. It's 49% against 35 to 40% in AlScN, 37% against 58% in ZnMgO, and 19% against 30% in AlCrN."], "members": [{"member": "B", "r²SCAN+rVV10": 112.0, "r²SCAN": 152.8, "PBEsol": 43.7, "LDA": 23.5, "HSE06": 119.6}, {"member": "Y", "r²SCAN+rVV10": 132.2, "r²SCAN": 177.3, "PBEsol": 56.2, "LDA": 36.2, "HSE06": 140.3}, {"member": "La", "r²SCAN+rVV10": 218.4, "r²SCAN": 262.0, "PBEsol": 134.1, "LDA": 118.8, "HSE06": 226.2}, {"member": "Lu", "r²SCAN+rVV10": 112.5, "r²SCAN": 158.5, "PBEsol": 39.0, "LDA": 17.1, "HSE06": 124.8}, {"member": "Gd", "r²SCAN+rVV10": 155.1, "r²SCAN": 200.4, "PBEsol": 77.1, "LDA": 57.7, "HSE06": 165.0}, {"member": "In", "r²SCAN+rVV10": 136.1, "r²SCAN": 182.4, "PBEsol": 64.9, "LDA": 43.4, "HSE06": 148.3}], "agreement": {"margin": 2.0, "all methods": {"on_each_member's_sign": {"agree": 6, "disagree": 0}, "on_each_pair's_order": {"agree": 14, "disagree": 1}}, "r²SCAN against r²SCAN+rVV10": {"on_each_member's_sign": {"agree": 6, "disagree": 0}, "on_each_pair's_order": {"agree": 14, "disagree": 0, "too_close_to_tell": 1}, "mean_difference": 44.5, "mean_absolute_difference_as_percent_of_the_mean_size": 30.8, "mean_absolute_difference_in_changes_between_members_as_percent_of_their_mean_size": 5.3}, "PBEsol against r²SCAN+rVV10": {"on_each_member's_sign": {"agree": 6, "disagree": 0}, "on_each_pair's_order": {"agree": 14, "disagree": 0, "too_close_to_tell": 1}, "mean_difference": -75.2, "mean_absolute_difference_as_percent_of_the_mean_size": 52.1, "mean_absolute_difference_in_changes_between_members_as_percent_of_their_mean_size": 15.5}, "LDA against r²SCAN+rVV10": {"on_each_member's_sign": {"agree": 6, "disagree": 0}, "on_each_pair's_order": {"agree": 14, "disagree": 0, "too_close_to_tell": 1}, "mean_difference": -94.9, "mean_absolute_difference_as_percent_of_the_mean_size": 65.8, "mean_absolute_difference_in_changes_between_members_as_percent_of_their_mean_size": 10.6}, "HSE06 against r²SCAN+rVV10": {"on_each_member's_sign": {"agree": 6, "disagree": 0}, "on_each_pair's_order": {"agree": 14, "disagree": 0, "too_close_to_tell": 1}, "mean_difference": 9.65, "mean_absolute_difference_as_percent_of_the_mean_size": 6.7, "mean_absolute_difference_in_changes_between_members_as_percent_of_their_mean_size": 5.8}}}, {"quantity": "the wurtzite phase's gap, in eV", "methods_and_checks": ["DFT, from structures that the learned potential PET-MAD proposed. Each semilocal functional has its own relaxations, and any other method is a single point on those of r²SCAN+rVV10. The gap counts a defect's level. The nearest checks against measurements follow. The HSE06 gap, against AlScN, AlBN, AlYN and ZnMgO films: 12% off on 13 values (mark 10%); the changes are 39% off; 7 of 8 go the right way. This missed our marks."], "members": [{"member": "B", "r²SCAN+rVV10": 3.09, "r²SCAN": 3.09, "PBEsol": 2.71, "LDA": 2.69, "HSE06": 3.95}, {"member": "Y", "r²SCAN+rVV10": 3.65, "r²SCAN": 3.68, "PBEsol": 3.17, "LDA": 3.12, "HSE06": 4.49}, {"member": "La", "r²SCAN+rVV10": 3.22, "r²SCAN": 3.26, "PBEsol": 2.78, "LDA": 2.76, "HSE06": 4.09}, {"member": "Lu", "r²SCAN+rVV10": 3.68, "r²SCAN": 3.72, "PBEsol": 3.18, "LDA": 3.11, "HSE06": 4.54}, {"member": "Gd", "r²SCAN+rVV10": 3.58, "r²SCAN": 3.6, "PBEsol": 3.15, "LDA": 3.12, "HSE06": 4.43}, {"member": "In", "r²SCAN+rVV10": 3.72, "r²SCAN": 3.75, "PBEsol": 3.25, "LDA": 3.21, "HSE06": 4.55}], "agreement": {"margin": 0.03, "all methods": {"on_each_member's_sign": {"agree": 6, "disagree": 0}, "on_each_pair's_order": {"agree": 11, "disagree": 0, "too_close_to_tell": 4}}, "r²SCAN against r²SCAN+rVV10": {"on_each_member's_sign": {"agree": 6, "disagree": 0}, "on_each_pair's_order": {"agree": 13, "disagree": 0, "too_close_to_tell": 2}, "mean_difference": 0.0267, "mean_absolute_difference_as_percent_of_the_mean_size": 0.8, "mean_absolute_difference_in_changes_between_members_as_percent_of_their_mean_size": 5.7}, "PBEsol against r²SCAN+rVV10": {"on_each_member's_sign": {"agree": 6, "disagree": 0}, "on_each_pair's_order": {"agree": 12, "disagree": 0, "too_close_to_tell": 3}, "mean_difference": -0.45, "mean_absolute_difference_as_percent_of_the_mean_size": 12.9, "mean_absolute_difference_in_changes_between_members_as_percent_of_their_mean_size": 17.0}, "LDA against r²SCAN+rVV10": {"on_each_member's_sign": {"agree": 6, "disagree": 0}, "on_each_pair's_order": {"agree": 12, "disagree": 0, "too_close_to_tell": 3}, "mean_difference": -0.488, "mean_absolute_difference_as_percent_of_the_mean_size": 14.0, "mean_absolute_difference_in_changes_between_members_as_percent_of_their_mean_size": 24.1}, "HSE06 against r²SCAN+rVV10": {"on_each_member's_sign": {"agree": 6, "disagree": 0}, "on_each_pair's_order": {"agree": 13, "disagree": 0, "too_close_to_tell": 2}, "mean_difference": 0.852, "mean_absolute_difference_as_percent_of_the_mean_size": 24.4, "mean_absolute_difference_in_changes_between_members_as_percent_of_their_mean_size": 5.9}}}, {"quantity": "the barrier to uniform reversal by the layered hexagonal structure, in meV per formula unit", "methods_and_checks": ["DFT, from structures that the learned potential PET-MAD proposed. Each semilocal functional has its own relaxations, and any other method is a single point on those of r²SCAN+rVV10. A barrier is its top over the starting state, so it leaves out the larger climb from any lower structure on the way. Barriers have no measured values. The nearest checks against measurements follow, for r²SCAN+rVV10. The steepest slope of a uniform reversal's energy against its polarisation, in stress-free cells, against alloy films' coercive fields: 4.0 times as large on 9 values (mark 50%). This missed our marks. In clamped AlScN it's 6 times. Films switch by nuclei and moving walls. That slope's relative changes, against those of coercive fields: the changes are 39% off; 12 of 14 go the right way. This met our marks."], "members": [{"member": "B", "r²SCAN+rVV10": 113.1, "r²SCAN": 121.7, "PBEsol": 81.5, "LDA": 75.0, "HSE06": 113.1}, {"member": "Y", "r²SCAN+rVV10": 88.9, "r²SCAN": 98.3, "PBEsol": 57.7, "LDA": 51.9, "HSE06": 86.5}, {"member": "La", "r²SCAN+rVV10": 131.0, "r²SCAN": 139.9, "PBEsol": 93.8, "LDA": 90.0, "HSE06": 126.9}, {"member": "Lu", "r²SCAN+rVV10": 79.8, "r²SCAN": 89.3, "PBEsol": 50.5, "LDA": 43.9, "HSE06": 79.6}, {"member": "Gd", "r²SCAN+rVV10": 98.3, "r²SCAN": 107.8, "PBEsol": 65.6, "LDA": 59.9, "HSE06": 96.6}, {"member": "In", "r²SCAN+rVV10": 94.4, "r²SCAN": 104.0, "PBEsol": 65.5, "LDA": 59.2, "HSE06": 94.2}], "agreement": {"margin": 2.0, "all methods": {"on_each_member's_sign": {"agree": 6, "disagree": 0}, "on_each_pair's_order": {"agree": 14, "disagree": 0, "too_close_to_tell": 1}}, "r²SCAN against r²SCAN+rVV10": {"on_each_member's_sign": {"agree": 6, "disagree": 0}, "on_each_pair's_order": {"agree": 15, "disagree": 0}, "mean_difference": 9.25, "mean_absolute_difference_as_percent_of_the_mean_size": 9.2, "mean_absolute_difference_in_changes_between_members_as_percent_of_their_mean_size": 2.1}, "PBEsol against r²SCAN+rVV10": {"on_each_member's_sign": {"agree": 6, "disagree": 0}, "on_each_pair's_order": {"agree": 14, "disagree": 0, "too_close_to_tell": 1}, "mean_difference": -31.8, "mean_absolute_difference_as_percent_of_the_mean_size": 31.5, "mean_absolute_difference_in_changes_between_members_as_percent_of_their_mean_size": 15.7}, "LDA against r²SCAN+rVV10": {"on_each_member's_sign": {"agree": 6, "disagree": 0}, "on_each_pair's_order": {"agree": 14, "disagree": 0, "too_close_to_tell": 1}, "mean_difference": -37.6, "mean_absolute_difference_as_percent_of_the_mean_size": 37.3, "mean_absolute_difference_in_changes_between_members_as_percent_of_their_mean_size": 11.3}, "HSE06 against r²SCAN+rVV10": {"on_each_member's_sign": {"agree": 6, "disagree": 0}, "on_each_pair's_order": {"agree": 15, "disagree": 0}, "mean_difference": -1.43, "mean_absolute_difference_as_percent_of_the_mean_size": 1.4, "mean_absolute_difference_in_changes_between_members_as_percent_of_their_mean_size": 8.6}}}, {"quantity": "the barrier on the lowest free path found, in meV per formula unit", "methods_and_checks": ["DFT, from structures that the learned potential PET-MAD proposed. Each semilocal functional has its own relaxations, and any other method is a single point on those of r²SCAN+rVV10. A barrier is its top over the starting state, so it leaves out the larger climb from any lower structure on the way. On a free path the rows of atoms needn't reverse in step, so its barrier depends on the cell's size. The main method is r²SCAN+rVV10. The other methods have only the saddle that is highest in the main one. Barriers have no measured values. The nearest checks against measurements follow, for r²SCAN+rVV10. The steepest slope of a uniform reversal's energy against its polarisation, in stress-free cells, against alloy films' coercive fields: 4.0 times as large on 9 values (mark 50%). This missed our marks. In clamped AlScN it's 6 times. Films switch by nuclei and moving walls. That slope's relative changes, against those of coercive fields: the changes are 39% off; 12 of 14 go the right way. This met our marks."], "members": [{"member": "B", "r²SCAN+rVV10": 50.4, "r²SCAN": 46.8, "PBEsol": 49.6, "LDA": 52.4, "HSE06": 45.4}, {"member": "Y", "r²SCAN+rVV10": 61.8, "r²SCAN": 60.3, "PBEsol": 57.0, "LDA": 56.3, "HSE06": 58.8}, {"member": "La", "r²SCAN+rVV10": 62.7, "r²SCAN": 60.1, "PBEsol": 60.4, "LDA": 62.6, "HSE06": 59.6}, {"member": "Lu", "note": "Its own record lists a doubt. In LDA no saddle was found near the free path's top, so it has no value there.", "r²SCAN+rVV10": 62.3, "r²SCAN": 60.0, "HSE06": 59.4}, {"member": "Gd", "r²SCAN+rVV10": 63.8, "r²SCAN": 61.9, "PBEsol": 59.9, "LDA": 59.9, "HSE06": 60.6}, {"member": "In", "r²SCAN+rVV10": 66.9, "r²SCAN": 64.4, "PBEsol": 64.0, "LDA": 64.8, "HSE06": 63.6}]}, {"quantity": "the polarisation that reverses by the layered hexagonal structure, in μC/cm²", "methods_and_checks": ["DFT, from structures that the learned potential PET-MAD proposed. Each semilocal functional has its own relaxations, and any other method is a single point on those of r²SCAN+rVV10. The nearest checks against measurements follow, for r²SCAN+rVV10. The polarisation, against the remanent one of AlScN, AlBN, AlYN, AlGdN, GaScN and ZnMgO films: 7% off on 15 values (mark 10%); the changes are 37% off; 6 of 6 go the right way. This met our marks."], "members": [{"member": "B", "r²SCAN+rVV10": 108.6, "r²SCAN": 109.5, "PBEsol": 106.0, "LDA": 106.1}, {"member": "Y", "r²SCAN+rVV10": 105.7, "r²SCAN": 106.7, "PBEsol": 103.3, "LDA": 103.1}, {"member": "La", "r²SCAN+rVV10": 107.5, "r²SCAN": 108.0, "PBEsol": 105.4, "LDA": 106.0}, {"member": "Lu", "r²SCAN+rVV10": 105.9, "r²SCAN": 107.0, "PBEsol": 103.5, "LDA": 103.2}, {"member": "Gd", "r²SCAN+rVV10": 106.3, "r²SCAN": 107.2, "PBEsol": 104.1, "LDA": 104.0}, {"member": "In", "r²SCAN+rVV10": 110.3, "r²SCAN": 111.0, "PBEsol": 108.9, "LDA": 109.3}], "agreement": {"margin": 0.3, "all methods": {"on_each_member's_sign": {"agree": 6, "disagree": 0}, "on_each_pair's_order": {"agree": 12, "disagree": 0, "too_close_to_tell": 3}}, "r²SCAN against r²SCAN+rVV10": {"on_each_member's_sign": {"agree": 6, "disagree": 0}, "on_each_pair's_order": {"agree": 13, "disagree": 0, "too_close_to_tell": 2}, "mean_difference": 0.85, "mean_absolute_difference_as_percent_of_the_mean_size": 0.8, "mean_absolute_difference_in_changes_between_members_as_percent_of_their_mean_size": 12.1}, "PBEsol against r²SCAN+rVV10": {"on_each_member's_sign": {"agree": 6, "disagree": 0}, "on_each_pair's_order": {"agree": 14, "disagree": 0, "too_close_to_tell": 1}, "mean_difference": -2.18, "mean_absolute_difference_as_percent_of_the_mean_size": 2.0, "mean_absolute_difference_in_changes_between_members_as_percent_of_their_mean_size": 22.0}, "LDA against r²SCAN+rVV10": {"on_each_member's_sign": {"agree": 6, "disagree": 0}, "on_each_pair's_order": {"agree": 13, "disagree": 0, "too_close_to_tell": 2}, "mean_difference": -2.1, "mean_absolute_difference_as_percent_of_the_mean_size": 2.0, "mean_absolute_difference_in_changes_between_members_as_percent_of_their_mean_size": 37.2}}}]}